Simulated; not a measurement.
{"formula": "VCr2Pt9", "space_group": "P4/mmm", "property": "electric field gradients and quadrupole couplings", "method": {"name": "r²SCAN", "program": "dft", "known_error": "These runs use the DFT code's usual PAW data, as the ground state did."}, "notes": ["The gradients are for atoms at rest. Vzz is the tensor's principal value of largest size. A coupling is the size of eQVzz/h, for the isotope's tabulated quadrupole moment Q (Stone, IAEA, INDC(NDS)-0833, 2021). A site's number counts its element's sites in the structure's order.", "Spin–orbit coupling is left out, which can move the gradients at and beside Pt. In our tests it moved some heavy elements' by next to nothing, and Bi's in Bi₂Se₃ by over half.", "The gradients are those of the magnetic state, whose order, uneven filling of the orbitals or slight distortion can give a site a gradient or an asymmetry that the structure's symmetry forbids. Where it makes a site's atoms differ, the largest is given. An NQR line leaves out the hyperfine field of that order, which would split it.", "The remaining notes are on the crystal's structure and ground state.", "r²SCAN puts the magnetic metals Cr, Fe and Co too low in energy beside many of their compounds, so one that has been made can seem unstable, most of all where that element is among its competing phases.", "r²SCAN can give a metal moments that are too large, or that the real one lacks, and can choose the wrong order."], "caution": "Some of these results are doubtful; see the notes after them.", "values": {"sites": {"V": {"Vzz_1e21_V_per_m2": -1.8, "asymmetry": 0.0, "isotope": "51V", "quadrupole_coupling_size_MHz": 2.27, "highest_NQR_line_MHz": 0.485}, "Cr": {"Vzz_1e21_V_per_m2": -0.31, "asymmetry": 0.0, "isotope": "53Cr", "quadrupole_coupling_size_MHz": 1.13, "highest_NQR_line_MHz": 0.564}, "Pt1": {"Vzz_1e21_V_per_m2": -5.01, "asymmetry": 0.0, "Vzz_axis": "along c"}, "Pt2": {"Vzz_1e21_V_per_m2": -4.86, "asymmetry": 0.12, "Vzz_axis": "at right angles to c"}, "Pt3": {"Vzz_1e21_V_per_m2": -3.19, "asymmetry": 0.0, "Vzz_axis": "along c"}, "Pt4": {"Vzz_1e21_V_per_m2": -3.3, "asymmetry": 0.22, "Vzz_axis": "at right angles to c"}}}, "structure": {"cell": {"a": 3.893, "c": 11.703}, "sites": [["V", "1a", 0, 0, 0], ["Cr", "2g", 0, 0, 0.336], ["Pt", "1c", 0.5, 0.5, 0], ["Pt", "2e", 0, 0.5, 0.5], ["Pt", "2h", 0.5, 0.5, 0.3318], ["Pt", "4i", 0, 0.5, 0.164]], "relaxed_in": "r²SCAN", "starting_structure": "a calculated one from the Alexandria database"}, "ground_state": {"method": "r²SCAN", "program": "dft", "energy_above_hull_meV_per_atom": 2, "magnetic_order": "ferromagnetic"}, "notes_on_the_results": {"notes": ["By Löwdin's projections in the DFT code, Pt1's d orbitals hold 8.92 electrons, and dxy + dx²−y² − (dxz + dyz)/2 − dz² is +0.03, with z along the axis of Vzz; Pt2's d orbitals hold 8.96 electrons, and dxy + dx²−y² − (dxz + dyz)/2 − dz² is +0.04, with z along the axis of Vzz; Pt4's d orbitals hold 8.94 electrons, and dxy + dx²−y² − (dxz + dyz)/2 − dz² is +0.06, with z along the axis of Vzz. These counts move charge from anions to cations, so they compare only between sites with like neighbours, and to about 0.03 electron. A positive imbalance makes Vzz more positive, but uneven p orbitals, which aren't counted, often outweigh it.", "The gradient at Pt1, Pt2, Pt3 and Pt4 is what is left of large parts that cancel.", "At V and Cr, a coarser mesh of k-points may change the gradient by up to a quarter, or by 0.04 × 10²¹ V/m² where it is small.", "We haven't compared a gradient at Pt1, Pt2, Pt3 and Pt4 with measurement, so the known error doesn't cover it."]}, "run_times": {"this_property": ["r²SCAN single point with electric field gradients (12 atoms, 1,024 k-points, spin-polarised): 77 s on 16 vCPUs (Intel Xeon).", "r²SCAN single point with electric field gradients on a coarser k-mesh as a check (12 atoms, 486 k-points, spin-polarised): 81 s on 4 vCPUs (Intel Xeon).", "r²SCAN single point (12 atoms, 648 k-points, spin-polarised): 53 s on 16 vCPUs (AMD EPYC).", "Together these used 40 vCPU-minutes."]}}